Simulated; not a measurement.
{"formula": "GaPoBr", "space_group": "P2_1/c", "property": "point defect", "of": {"defect": "Br on Po's site"}, "method": {"name": "DD-RSH-CAM supercell at one k-point, with the atoms held where r²SCAN+rVV10 left them after a search in PBEsol, and corrected for its size", "program": "VASP 6.6.1, with our DFT code for the band gap and the permittivities, and pydefect 0.10.1 for the correction", "known_error": "This sort of defect wasn't checked systematically, but donors' levels deeper than 0.1 eV were 0.4 eV from measured ones on average, and anion vacancies' 0.2 eV."}, "notes": ["Charges from +1 to −1 were calculated, in a supercell of 48 atoms whose images lie 11.0 Å apart. There, at one mean-value k-point, away from Γ, VASP relaxed twelve defect structures with PBEsol, and then, with r²SCAN+rVV10, the best at each charge that the defect held. A relaxation stops, often at its first step in the second functional, once it is predicted to gain under 4 meV more in the first or 8 meV in the second, and that gain is counted. One that runs out of steps may have up to 50 meV left. The size correction (after Kumagai and Oba) uses a static permittivity of 6.0 to 12.3 by axis.", "VASP then ran DD-RSH-CAM on four of the defect's structures and on the perfect cell, with the atoms held. Those are the states that were stable in r²SCAN or might become so, and the hybrid hasn't tested any other charge. The valence-band top is the perfect cell's highest level, moved by r²SCAN's step from its k-point to the true top, and the gap of 2.6 eV is DD-RSH-CAM's by our DFT code. These values leave out spin–orbit coupling, which narrows the ground state's gap by 0.56 eV. DD-RSH-CAM's share of exact exchange falls from 100% at short range to 15% at long range, which is the inverse of the crystal's electronic permittivity, and is half way between at 0.4 Å.", "Only the nearest neighbours are listed, so longer bonds may be left out.", "The remaining notes are on the crystal's structure and ground state.", "Nearly all the compounds of Po from which the hull is built are copies of like elements' compounds, so a missing competing phase is likelier than usual.", "Without spin–orbit coupling, the gap in r²SCAN+rVV10 of a compound of Pb, Bi or Po can be far wider than the real one, as it is in PbTe and Bi₂Te₃.", "With spin–orbit coupling a gap in r²SCAN+rVV10 is usually too narrow, so it needn't be nearer the real one than the gap without."], "caution": "Some of these results are doubtful; see the notes after them.", "structure": {"cell": {"a": 7.424, "b": 7.317, "c": 8.154, "beta": 117.71}, "sites": [["Ga", "4e", 0.0341, 0.1999, 0.3983], ["Po", "4e", 0.2063, 0.6379, 0.9322], ["Br", "4e", 0.3195, 0.1153, 0.0833]], "relaxed_in": "r²SCAN+rVV10", "starting_structure": "a guess, made by putting other elements into another crystal's structure, with its cell estimated from like compounds, by learned potentials and a fit to DFT's volumes"}, "values": {"host_band_gap_eV": 2.64, "stable_charges": [1, -1], "further_charges_may_be_stable": true, "transition_levels": [{"charges": "+1/-1", "above_valence_band_eV": 1.83, "below_conduction_band_eV": 0.81}]}, "ground_state": {"method": "r²SCAN+rVV10", "program": "our DFT code", "energy_above_hull_meV_per_atom": 20, "magnetic_order": "none"}, "notes_on_the_results": {"notes": ["As the Fermi level rises through the gap, the defect's charge goes from +1 to −1. (+1/−1) lies 1.83 eV above the valence-band top and 0.81 eV below the conduction-band bottom. It takes more than one electron at once, but there the charge 0 lies 0.02 eV higher, so near that a negative U isn't shown.", "Counting from the valence-band top, the study from r²SCAN+rVV10's energies, in HSE06's gap of 2.2 eV, has (+1/0) at 1.30 eV; (0/−1) unsettled at 1.73 eV. That puts (+1/0) 0.90 eV below HSE06's conduction-band bottom. That study's energy at a charge of 0 isn't plain r²SCAN's, whose self-interaction tends to spread a carrier. The trapped electron's energy is taken from its orbital, as calculated in the same structure without that carrier. Not all of that study's levels are settled.", "At a charge of +1, it has 3 Ga at 2.61 to 2.74 Å, where Po had 3 Ga at 2.72 to 2.76 Å, and lies 0.6 Å off the site. At a charge of −1, it has 2 Ga at 2.45 to 2.63 Å, where Po had 3 Ga at 2.72 to 2.76 Å (of which 1 Ga is now 3.17 Å away), and lies 0.9 Å off the site, and one Ga atom has moved 1.1 Å off its site.", "With self-interaction taken out, the study in r²SCAN traps an electron 0.90 eV from the conduction-band bottom, at a charge of 0. Methods can differ by half an eV or more on such a carrier, even on one structure.", "The remaining notes are on the crystal's structure and ground state.", "The crystal lies 20 meV per atom above another structure of this formula, one built by analogy with a form of GaTeCl, in space group Pnnm."]}, "run_times": {"this_property": ["Our DFT code, r²SCAN DFPT permittivity and Born charges with their ground state (12 atoms, 36 k-points, 360-point k-mesh for the field's response in a reduced basis): 19 min on 16 vCPUs (Intel Xeon).", "Our DFT code, RPA@r²SCAN dielectric matrix at one q-point with its ground state (12 atoms, 2 k-points, 1,636 empty bands, 150 eV screening cutoff): 82 s on 16 vCPUs (Intel Xeon).", "Our DFT code, DD-RSH-CAM single point (12 atoms, 30 k-points): 2.7 min on 16 vCPUs (Intel Xeon).", "Our DFT code, DD-RSH-CAM's screened stand-in single point with band energies (12 atoms, 30 k-points, bands at 2 k-points): 3.8 min on 16 vCPUs (Intel Xeon).", "Our DFT code, r²SCAN single point (12 atoms, 30 k-points): 18 s on 4 vCPUs (Intel Xeon).", "Our DFT code, r²SCAN single point (12 atoms, 5×5×5 k-mesh): 14 s on 16 vCPUs (Intel Xeon).", "Our DFT code, r²SCAN single point with band energies (12 atoms, 30 k-points, bands at 85 k-points): 25 s on 16 vCPUs (Intel Xeon).", "Our DFT code, r²SCAN single point with band energies, 3 runs (12 atoms): from 23 s (30 k-points, bands at 10 k-points) to 44 s (48 k-points, bands at 4 k-points) on 4 vCPUs (Intel Xeon), summing to 1.7 min.", "Our DFT code, HSE06 single point with band energies (12 atoms, 30 k-points, bands at 2 k-points): 3.3 min on 16 vCPUs (Intel Xeon).", "Our DFT code, r²SCAN DFPT Γ-point phonons, permittivity and Born charges with their ground state (12 atoms, 36 k-points, 360-point k-mesh for the field's response in a reduced basis): 26 min on 16 vCPUs (Intel Xeon).", "pydefect, finite-size charge corrections, 20 runs: 2 to 4 s each on 4 vCPUs, summing to 49 s.", "Its runs, timed or not, include those on the perfect crystal, and the semilocal search for the defect's structures."]}}